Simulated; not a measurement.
{"formula": "Th4SiPTe2", "space_group": "P2/m", "property": "optical response and colour of a metal", "method": {"name": "r²SCAN+rVV10", "program": "dft", "known_error": "In our tests on 21 metals, its reflectance near 633 nm missed the measured one by 4 percentage points in the median, but by 19 to 28 in copper, TiN and AuAl₂, and in an earlier test by 38 in VN."}, "notes": ["The spectrum is that of independent particles, without local fields or spin–orbit coupling. The free electrons' damping isn't calculated, but taken as 0.1 eV. The transitions between bands are smeared by 0.1 eV, and their lifetimes, which would smooth peaks and dips, are left out.", "A reflectance is a flat surface's at normal incidence, and the colour is that of its mirror reflection in daylight. They and ε are means over polarisations. The film is free-standing and has that mean ε, and the sunlight is AM1.5G. The sphere is far smaller than the wavelength, and a value for a range is a mean over photon energy. The dip is the lowest clear local minimum from 390 to 750 nm, and its place is only rough.", "The lowest plasmon is taken as the first energy at which ε₁ rises through zero with an ε₂ under 2, or under 5 if that zero is sharp. The strongest peak of energy loss can lie far higher. Over 8 eV ε₁ often grazes zero, so the plasmon can be many eV wide, and another zero could have counted. Its energy hasn't been tested against measurement."], "values": {"unscreened_plasma_energy_of_free_electrons_eV": 3.28, "least_unscreened_plasma_energy_over_polarisations_eV": 2.04, "polarisation_of_plasmon_and_onset": "in the direction in which the crystal conducts best", "lowest_plasmon_eV": 15.42, "interband_onset_eV": null, "reflectance_percent": {"450 nm": 30, "550 nm": 28, "633 nm": 28, "650 nm": 30}, "permittivity_at_633_nm": {"ε1": 1.6, "ε2": 5.8}, "dip_in_reflectance": {"wavelength_nm": 600, "reflectance_percent": 26}, "interband_ε2": {"0.5 eV": 34, "0.75 eV": 17, "1 eV": 14, "1.25 eV": 21, "1.5 eV": 14, "2 eV": 5.5, "3 eV": 8.0, "5 eV": 12}, "colour_CIELAB": {"L*": 60, "a*": 1, "b*": -4, "C*": 4}, "sunlight_absorbed_by_an_opaque_piece_percent": 53, "daylight_through_a_10_nm_film_percent": 54, "width_of_hyperbolic_range_eV": 0.55, "absorption_of_a_small_sphere_in_water_um2_per_um3": {"400 to 700 nm": 15, "700 to 1350 nm": 12}, "mean_interband_ε2_from_800_to_2500_nm": 18}, "structure": {"cell": {"a": 7.361, "b": 4.269, "c": 7.758, "beta": 108.63}, "sites": [["Th", "2m", 0.2677, 0, 0.7929], ["Th", "2n", 0.2401, 0.5, 0.209], ["Si", "1a", 0, 0, 0], ["P", "1e", 0.5, 0.5, 0], ["Te", "1f", 0, 0.5, 0.5], ["Te", "1g", 0.5, 0, 0.5]], "relaxed_in": "r²SCAN+rVV10", "starting_structure": "a calculated one from the Alexandria database"}, "ground_state": {"method": "r²SCAN+rVV10", "program": "dft", "energy_above_hull_meV_per_atom": 2, "magnetic_order": "none"}, "notes_on_the_results": {"notes": ["The free electrons' plasma energy is 3.28 eV (3.8 along b, 3.7 along a and 2.0 perpendicular to the ab plane). The plasmon is given for light polarised in the direction in which the crystal conducts best. That polarisation's ε₁ first rises through zero at 1.80 eV, but with an ε₂ of 4.7 that is too damped to count as a plasmon. With such a loss a zero counts only if its width is under a fifth of its energy, and this one's width is 0.58 eV. The lowest zero that is sharp, or has little loss, is the plasmon at 15.42 eV.", "Up to 8 eV, the mean ε₂ of the transitions between bands has local peaks of 22 at 1.3 eV and 12 at 4.9 eV. For light polarised in the direction in which the crystal conducts best, the ε₂ of the transitions between bands is already over 1 at 0.3 eV, the lowest energy that is looked at, so no onset is given. A clear window, in which it stays under 1 just above the plasmon, is looked for only where the plasmon lies under 5 eV.", "At 633 nm, by axis, ε is 0.05 + 8.0i nearly perpendicular to the ab plane, 2.3 + 4.5i at 3° from a and 2.4 + 4.8i along b. Depending on the polarisation, the reflectance runs from 22 to 38%, a contrast of 16 points.", "Between 0.5 and 5 eV, a small sphere of it in water absorbs with its most prominent peak at 1.70 eV, where its cross-section for each volume is 25 μm² per μm³ and ε is −1.7 + 5.0i for the polarisation that absorbs most. By 5 eV that cross-section has risen further, to 40. The sphere's plasmon needs ε₁ near −3.5 and a small ε₂.", "From 0.61 eV to 1.16 eV the crystal is hyperbolic: ε₁ is negative for one polarisation and positive for another, and in both larger in size than ε₂. The loss matters least at 0.80 eV, where ε is −33 + 19i along b and 22 + 9.1i perpendicular to the ab plane. Its lower end is set by the positive ε₁, and just beyond it ε is 13 + 13i perpendicular to the ab plane. Its upper end is set by the positive ε₁, and just beyond it ε is 31 + 32i perpendicular to the ab plane."]}, "run_times": {"this_property": ["r²SCAN+rVV10 single point with independent-particle optics (8 atoms, 250 k-points, 157 bands, k·p interpolation between the k-points): 78 s on 16 vCPUs (Intel Xeon)."]}}